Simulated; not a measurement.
{"formula": "C10H10LiNO3", "space_group": "C2", "property": "Seebeck coefficient against doping and temperature", "of": {"carriers": "holes"}, "method": {"name": "Boltzmann equation at a constant relaxation time, on r²SCAN's bands with spin–orbit coupling and without rVV10", "program": "The DFT code and BoltzTraP2 26.3.1", "known_error": "In our only tests with gaps over 1 eV in r²SCAN, on three oxides and TiCoSb, whose gaps reach 2.2 eV, it fell short of all 14 measured coefficients, typically by a third. Our checks add no k-points between the lines that a note describes, so a value can occasionally be off by several times what they show, above all where many bands cross near an edge, as in a supercell."}, "notes": ["Each mass is that of one parabolic band with as many holes and the same conductivity or Seebeck coefficient.", "The values without an axis are for grains of all orientations side by side. In so low a symmetry the axes are the conductivity's principal ones, which are found anew at each doping and temperature.", "While one sign of carrier conducts, the coefficient depends on how the relaxation time changes with energy, and not on its length. The second set of values has scattering in proportion to the density of states, which in doped crystals missed measurements by more, nearly always falling short, and sometimes had the wrong sign.", "The highest power factor is sought among the dopings of 10¹⁷ to 10²¹ per cm³ that give the coefficient the carriers' own sign, and leave the Fermi level within 0.5 eV of the gap.", "Doping only moves the Fermi level in the static crystal's bands, which is crude at 10²¹ per cm³. Phonon drag and polarons are left out, and whether the crystal can be so doped or so heated isn't calculated.", "The remaining notes are on the crystal's structure and ground state.", "The gap in r²SCAN+rVV10 is typically 20 to 30% too narrow, by our tests."], "caution": "Some of these results are doubtful; see the notes after them.", "values": {"net_doping_per_cm3": [1e+18, 1e+19, 1e+20, 1e+21], "seebeck_coefficient_microvolt_per_K": {"300 K": [660, 462, 265, 82], "600 K": [724, 526, 328, 131], "900 K": [751, 552, 353, 152]}, "seebeck_coefficient_with_scattering_by_density_of_states_microvolt_per_K": {"300 K": [614, 416, 221, 57], "600 K": [695, 497, 299, 107], "900 K": [731, 532, 334, 135]}, "seebeck_coefficient_by_axis_microvolt_per_K": {"best conducting": {"300 K": [685, 486, 290, 96], "600 K": [734, 536, 337, 135], "900 K": [755, 556, 357, 154]}, "second": {"300 K": [621, 423, 225, 53], "600 K": [711, 512, 315, 133], "900 K": [750, 552, 354, 159]}, "third": {"300 K": [621, 423, 223, 5], "600 K": [673, 474, 275, 66], "900 K": [703, 505, 305, 99]}}, "conductivity_over_relaxation_time_1e18_per_ohm_m_s": {"300 K": [0.0032, 0.032, 0.3, 2.0], "600 K": [0.0017, 0.017, 0.17, 1.3], "900 K": [0.0012, 0.012, 0.11, 0.96]}, "conductivity_over_relaxation_time_by_axis_1e18_per_ohm_m_s": {"best conducting": {"300 K": [0.0058, 0.057, 0.56, 4.4], "600 K": [0.0036, 0.036, 0.35, 2.9], "900 K": [0.0025, 0.025, 0.25, 2.1]}, "second": {"300 K": [0.0027, 0.026, 0.24, 1.0], "600 K": [0.0012, 0.012, 0.11, 0.8], "900 K": [0.00076, 0.0076, 0.074, 0.61]}, "third": {"300 K": [0.0011, 0.011, 0.1, 0.42], "600 K": [0.00041, 0.0041, 0.039, 0.23], "900 K": [0.00022, 0.0022, 0.021, 0.15]}}, "fermi_level_below_the_valence_band_top_eV": {"300 K": [-0.15, -0.09, -0.03, 0.05], "600 K": [-0.35, -0.24, -0.11, 0.02], "900 K": [-0.58, -0.4, -0.22, -0.02]}, "conductivity_mass_in_electron_masses": {"300 K": [8.9, 8.9, 9.4, 14], "600 K": [16, 16, 17, 21], "900 K": [24, 24, 25, 29]}, "seebeck_mass_in_electron_masses": {"300 K": [3.6, 3.6, 3.6, 2.8], "600 K": [3.0, 3.0, 2.9, 2.5], "900 K": [2.4, 2.4, 2.4, 2.1]}, "highest_power_factor_over_relaxation_time_1e10_W_per_m_K2_s": {"300 K": 2.5, "600 K": 2.7, "900 K": 2.4}, "doping_at_that_power_factor_per_cm3": {"300 K": 3e+20, "600 K": 5e+20, "900 K": 6e+20}, "seebeck_coefficient_at_that_power_factor_microvolt_per_K": {"300 K": 189, "600 K": 196, "900 K": 200}, "gap_of_these_bands_eV": 2.29}, "structure": {"cell": {"a": 14.362, "b": 5.045, "c": 13.557, "beta": 112.73}, "sites": [["Li", "4c", 0.1913, 0.0058, 0.01], ["C", "4c", 0.0045, 0.2224, 0.7492], ["C", "4c", 0.0043, 0.3752, 0.1583], ["C", "4c", 0.0959, 0.5121, 0.9105], ["C", "4c", 0.127, 0.7083, 0.626], ["C", "4c", 0.1297, 0.524, 0.549], ["C", "4c", 0.154, 0.6041, 0.2873], ["C", "4c", 0.1943, 0.6949, 0.7305], ["C", "4c", 0.2018, 0.3278, 0.5792], ["C", "4c", 0.2271, 0.8093, 0.3145], ["C", "4c", 0.2297, 0.9953, 0.2347], ["O", "4c", 0.0952, 0.7571, 0.9217], ["O", "4c", 0.166, 0.9824, 0.138], ["O", "4c", 0.1716, 0.3619, 0.9506], ["N", "4c", 0.0844, 0.5733, 0.1921], ["H", "4c", 0.0219, 0.2341, 0.1064], ["H", "4c", 0.0239, 0.3532, 0.6958], ["H", "4c", 0.0637, 0.0756, 0.7824], ["H", "4c", 0.0652, 0.1162, 0.2963], ["H", "4c", 0.0709, 0.8655, 0.6022], ["H", "4c", 0.075, 0.5366, 0.4675], ["H", "4c", 0.0871, 0.7145, 0.1378], ["H", "4c", 0.1556, 0.4659, 0.3493], ["H", "4c", 0.1926, 0.8372, 0.7898], ["H", "4c", 0.2055, 0.1828, 0.5214]], "relaxed_in": "r²SCAN+rVV10", "starting_structure": "a measured one from the Crystallography Open Database"}, "ground_state": {"method": "r²SCAN+rVV10", "program": "dft", "energy_above_hull_meV_per_atom": 158, "magnetic_order": "none"}, "notes_on_the_results": {"notes": ["The holes are so heavy that they may hop rather than move in bands, which the calculation assumes.", "The bands have a gap of 2.29 eV, against a gap of 2.29 eV without spin–orbit coupling.", "The sums count the calculated bands' states within 1.2 eV of the band edges, with BoltzTraP2's limit on the Fermi function's argument (fd._FD_XMAX) set to 60. For the second set, our script finds the mean squared velocity at each energy in bins of 0.005 meV, on up to eight randomly shifted k-meshes.", "BoltzTraP2 interpolated the bands from 138 k-points that symmetry leaves distinct, and misses further points near the edges by about 1 meV. The crystal's lattice planes lie up to 12.5 Å apart, so each k-point near a band edge was put on a line of 12 across the zone, at right angles to those planes. As a check, the sums were repeated with lines of half as many, and with a Fourier series that is smoother from one line to the next, each time with other random shifts. That changes the given tables of Seebeck coefficients and conductivities by 4% or less, with a coefficient's size taken as at least 86 μV/K and at most 500.", "The remaining notes are on the crystal's structure and ground state.", "Its volume ends 5% smaller than in the measured structure from which it began. The calculation leaves out thermal and zero-point expansion."]}, "run_times": {"this_property": ["r²SCAN single point, 2 runs (50 atoms): 8 s (25 k-points) and 21 s (120 k-points) on 16 vCPUs (AMD EPYC).", "r²SCAN single point with band energies, 3 runs (50 atoms, 25 k-points): from 14 s (bands at 20 k-points) to 32 s (bands at 78 k-points) on 16 vCPUs (AMD EPYC), summing to 68 s.", "r²SCAN+SOC single point with band energies, 2 runs (50 atoms, 25 k-points): 39 s (bands at 32 k-points) and 54 s (bands at 36 k-points) on 16 vCPUs (Intel Xeon).", "r²SCAN+SOC single point with band energies (50 atoms, 25 k-points, bands at 108 k-points): 2.0 min on 16 vCPUs (Intel Xeon).", "BoltzTraP2, band interpolation and Boltzmann transport, 3 runs (50 atoms, 16 bands): from 14 s to 18 s (both of those: 138 irreducible k-points) on 4 vCPUs (AMD EPYC), summing to 49 s.", "Together these used 86 vCPU-minutes."]}}